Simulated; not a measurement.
{"guest": "As", "face": "ZrSi₂(021)", "about": "As in place of Zr, from the face inwards. That bears on whether it gathers at the face of a growing film of ZrSi2, or is buried in it. The face was cut from the crystal with a = 3.70, b = 14.79, c = 3.67 Å, with Si outermost.", "method": "Plane-wave PAW DFT in VASP 6.6.1, with its usual datasets at 450 eV. rev-vdW-DF2 made the structures, from the proposals of the learned potential PET-MAD. RPBE, BEEF-vdW and r²SCAN+rVV10 are single points on those, with all lengths scaled to each one's own lattice. The face is an ideal one, in a small cell with no other defect, and energies are electronic unless they say otherwise. The slab is Zr16Si32, 12.2 Å thick with its lowest 16 atoms held, in a cell of 0.61 nm² by 25.7 Å. Its k-mesh is 3×3 for structures and 4×5 shifted for energies, which are extrapolated from a Gaussian smearing of 0.2 eV, and have a dipole correction. The slab's runs have no spin, and each state was tested for a magnet from one start in rev-vdW-DF2. Against rev-vdW-DF2's, lengths are +0.7% in RPBE, +0.0% in BEEF-vdW, -0.2% in r²SCAN+rVV10. The guest is counted from AsH3 less 3/2 H2, in the gas, and the atom that it replaces from solid Zr, which needn't be in equilibrium with this compound.", "search": "One Zr atom was replaced in each of 3 of its planes. At each site, PET-MAD relaxed 32 starts up to 1.5 Å off the site, and DFT the lowest one or two that stayed within 2.4 Å of it and left the other atoms on theirs. Any structure in which whole planes of the film had slid was set aside, even if lower, since these values are for the unfaulted film. The guest may be lower between the atoms, on top of the face, or where a neighbour has filled the site, none of which is sought here, and nor is any barrier.", "known_errors": ["Our check against measurements, mostly quoted ones, had only lone atoms in pure metals, with no halogen and only two on a lattice site. It added the interstitials' zero-point energies. For the deepest H's energy against the enthalpy of solution in the bulk, in 14 cases (H), rev-vdW-DF2 was off by a mean 0.11 eV (24% of their mean size), and by 21% in the changes between them, which met our mark. The first figure is 42% in RPBE, 52% in BEEF-vdW and 23% in r²SCAN+rVV10. For the face's state against the deepest, beside the enthalpy of segregation, in 15 cases (C, S, Si and H), rev-vdW-DF2 was off by a mean 0.29 eV (23% of their mean size), and by 56% in the changes between them, which missed our mark. The first figure is 25% in RPBE, 25% in BEEF-vdW and 30% in r²SCAN+rVV10. Those on a lattice site were off by 0.70 eV (50%) and 0.75 eV (79%), against measurements that we had marked beforehand as weak.", "In random samples, the differences between a case's states and tops moved by a mean 0.01 eV (1% of their mean size) and at most 0.10 eV, in 174 cases, with two more k-points each way in rev-vdW-DF2. Lone atoms' formation energies then moved by a mean 0.01 eV (1% of their mean size) and at most 0.14 eV, in 171 cases. The Bader charges' grid wasn't tested.", "Our DFT code, a second code with its own datasets, differed on the energies between states and tops by a mean 0.02 eV (1% of their mean size) and at most 0.14 eV, in 122 cases, and in r²SCAN+rVV10 by a mean 0.02 eV (1% of their mean size) and at most 0.15 eV, in 122 cases. It didn't repeat the formation energies.", "On lattice sites, a larger slab moved those differences in rev-vdW-DF2 by a mean 0.11 eV (13% of their mean size) and at most 0.53 eV, in 18 cases, and the formation energies by a mean 0.09 eV (5% of their mean size) and at most 0.59 eV, in 20 cases.", "Between the atoms, a larger slab moved those differences in rev-vdW-DF2 by a mean 0.08 eV (4% of their mean size) and at most 0.37 eV, in 9 cases, and the formation energies by a mean 0.05 eV (4% of their mean size) and at most 0.20 eV, in 9 cases.", "With three times the starts, on the same potential, 1 of 119 states and 1 of 15 tops were new or over 0.05 eV lower."], "sites": [{"site_under_the_outermost_atoms_Å": 1.1, "the_guest_lies": "beside or over the vacancy, rather than in it", "formation_energy_eV": {"rev-vdW-DF2": 2.46, "RPBE": 2.94, "BEEF-vdW": 2.67, "r²SCAN+rVV10": 3.1, "range": "0.64 eV, 23% of their mean size", "signs": "agree"}, "energy_over_that_at_4.6_Å_eV": {"rev-vdW-DF2": -0.93, "RPBE": -0.86, "BEEF-vdW": -0.95, "r²SCAN+rVV10": -0.86, "range": "0.09 eV, 10% of their mean size", "signs": "agree"}, "in_rev-vdW-DF2": {"move_off_the_site_Å": 0.81, "height_over_the_clean_face's_outermost_atoms_Å": -0.89, "nearest_neighbours_Å": {"Si": [2.38, 2.49, 2.7, 2.74, 2.89]}, "bader_charge_e": -0.41, "largest_move_of_a_film_atom_Å": 0.4, "it_and_its_neighbours_Å": "As 0.00 0.00 -0.89; Si -2.30 -0.35 -0.38; Si -1.00 -2.03 -1.95; Si -1.79 1.77 -1.89; Si -0.34 0.16 -3.61; Si 2.60 -0.91 -0.03"}}, {"site_under_the_outermost_atoms_Å": 4.3, "the_guest_lies": "in the site", "formation_energy_eV": {"rev-vdW-DF2": 3.6, "RPBE": 4.02, "BEEF-vdW": 3.82, "r²SCAN+rVV10": 4.21, "range": "0.61 eV, 16% of their mean size", "signs": "agree"}, "energy_over_that_at_4.6_Å_eV": {"rev-vdW-DF2": 0.21, "RPBE": 0.21, "BEEF-vdW": 0.2, "r²SCAN+rVV10": 0.24, "range": "0.04 eV, 19% of their mean size", "signs": "agree"}, "in_rev-vdW-DF2": {"move_off_the_site_Å": 0.74, "height_over_the_clean_face's_outermost_atoms_Å": -3.95, "nearest_neighbours_Å": {"Si": [2.4, 2.57, 2.59, 2.68, 2.69]}, "bader_charge_e": -0.39, "largest_move_of_a_film_atom_Å": 0.29, "it_and_its_neighbours_Å": "As 0.00 0.00 -3.95; Si -2.31 -0.50 -3.54; Si 1.05 -1.65 -2.28; Si 0.25 1.97 -2.29; Si -0.88 -2.14 -5.30; Si -1.70 1.59 -5.30"}}, {"site_under_the_outermost_atoms_Å": 4.6, "the_guest_lies": "in the site", "formation_energy_eV": {"rev-vdW-DF2": 3.39, "RPBE": 3.8, "BEEF-vdW": 3.62, "r²SCAN+rVV10": 3.97, "range": "0.58 eV, 16% of their mean size", "signs": "agree"}, "in_rev-vdW-DF2": {"move_off_the_site_Å": 0.76, "height_over_the_clean_face's_outermost_atoms_Å": -4.04, "nearest_neighbours_Å": {"Si": [2.5, 2.54, 2.56, 2.63, 2.77, 2.79]}, "bader_charge_e": -0.41, "largest_move_of_a_film_atom_Å": 0.37, "it_and_its_neighbours_Å": "As 0.00 0.00 -4.04; Si 1.06 2.22 -3.57; Si 1.89 -1.63 -3.60; Si 0.59 0.09 -1.56; Si 2.24 0.45 -5.34; Si -2.34 1.28 -3.29; Si -1.51 -2.23 -3.29"}}], "doubts": ["Some of these results are doubtful; see the notes after them."], "notes_on_the_results": {"doubts": ["The state at 1.1 Å isn't the lowest that was found. A structure with one of the film's atoms moved by over 1.5 Å lies 0.43 eV lower, in rev-vdW-DF2 on the structures' mesh, and such structures weren't sought for themselves.", "The state at 4.6 Å isn't the lowest that was found. A structure with one of the film's atoms moved by over 1.5 Å lies 0.32 eV lower, in rev-vdW-DF2 on the structures' mesh, and such structures weren't sought for themselves."]}, "run_times": ["rev-vdW-DF2 single points on a crystal at several volumes in VASP, 2 runs (2 to 6 atoms): 289 to 877 s each on 16 vCPUs (AMD EPYC, Intel Xeon).", "RPBE single points on a crystal at several volumes in VASP, 2 runs (2 to 6 atoms): 52 to 248 s each on 16 vCPUs (Intel Xeon).", "BEEF-vdW single points on a crystal at several volumes in VASP, 2 runs (2 to 6 atoms): 356 to 932 s each on 16 vCPUs (Intel Xeon).", "r²SCAN+rVV10 single points on a crystal at several volumes in VASP, 2 runs (2 to 6 atoms): 272 to 2,069 s each on 16 vCPUs (AMD EPYC).", "a search with the learned potential PET-MAD, 4 runs (48 atoms): 36 to 60 s each on 16 vCPUs (AMD EPYC).", "rev-vdW-DF2 relaxation of a slab in VASP, with the learned potential PET-MAD choosing the steps, 9 runs (48 atoms): 374 to 775 s each on 16 vCPUs (AMD EPYC, Intel Xeon).", "rev-vdW-DF2 single point on a slab in VASP, with Bader's charges by critic2, 5 runs (48 atoms): 386 to 905 s each on 16 vCPUs (AMD EPYC, Intel Xeon).", "RPBE, BEEF-vdW and r²SCAN+rVV10 single points on a slab in VASP, 4 runs (48 atoms): 1,363 to 1,932 s each on 16 vCPUs (AMD EPYC, Intel Xeon).", "rev-vdW-DF2 test for spin in VASP, 4 runs (48 atoms): 939 to 1,755 s each on 16 vCPUs (AMD EPYC).", "rev-vdW-DF2 relaxation of a molecule, and its single points in four functionals, in VASP, 2 runs (2 to 4 atoms): 132 to 254 s each on 16 vCPUs (AMD EPYC)."]}